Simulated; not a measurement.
{"formula": "C14H18BrNO4S", "space_group": "P2_1", "property": "Bader charges", "method": {"name": "r²SCAN+rVV10, with Bader's analysis of the density", "program": "our DFT code", "known_error": "In our tests on over 100 crystals, our DFT code's and VASP's mean charges of an element differed by 0.01 e in the median, and by about 0.3 e at most, in perchlorates, where our DFT code's match a calculation with all the electrons."}, "notes": ["Sites are numbered by element in the order of the structure's list, and are given only where an element's atoms differ by 0.05 e or more.", "A Bader charge is not an oxidation state: in a salt it's usually smaller, and in an alloy it also counts how the atoms share the space.", "Our own script averages the atoms' charges, and gives any maximum of the density on a bond between two like atoms of a non-metal or metalloid to those atoms.", "The remaining notes are on the crystal's structure and ground state.", "In a crystal of molecules, the gap in r²SCAN+rVV10 was typically 35 to 45% narrower than by G₀W₀ in our tests."], "values": {"mean_charges_e": {"C": 0.19, "H": 0.06, "O": -1.28, "N": -1.36, "S": 3.07, "Br": -0.21}, "charges_of_unlike_sites_e": {"C1": -0.01, "C2": 0.01, "C3": -0.03, "C4": -0.01, "C5": -0.02, "C6": 0.03, "C7": -0.02, "C8": -0.21, "C9": 2.14, "C10": -0.02, "C11": -0.01, "C12": 0.0, "C13": 0.33, "C14": 0.42, "H1": 0.06, "H2": 0.11, "H3": 0.01, "H4": 0.05, "H5": 0.02, "H6": 0.05, "H7": 0.01, "H8": 0.01, "H9": 0.09, "H10": 0.07, "H11": 0.1, "H12": 0.02, "H13": 0.11, "H14": 0.07, "H15": 0.04, "H16": 0.07, "H17": 0.05, "H18": 0.08, "O1": -1.24, "O2": -1.38, "O3": -1.13, "O4": -1.37}, "mean_basin_volumes_Å3": {"C": 9.2, "H": 6.6, "O": 17.1, "N": 10.9, "S": 5.6, "Br": 36.0}}, "structure": {"cell": {"a": 6.459, "b": 14.882, "c": 7.934, "beta": 96.68}, "sites": [["C", "2a", 0.0408, 0, 0.4133], ["C", "2a", 0.0163, 0.4725, 0.8895], ["C", "2a", 0.1108, 0.0013, 0.253], ["C", "2a", 0.0672, 0.755, 0.4518], ["C", "2a", 0.1812, 0.0276, 0.5681], ["C", "2a", 0.1043, 0.7503, 0.6447], ["C", "2a", 0.1627, 0.4714, 0.5725], ["C", "2a", 0.2169, 0.4433, 0.871], ["C", "2a", 0.2651, 0.2462, 0.9646], ["C", "2a", 0.2924, 0.443, 0.7137], ["C", "2a", 0.3226, 0.7758, 0.719], ["C", "2a", 0.3307, 0.6723, 0.9777], ["C", "2a", 0.3579, 0.7676, 0.9122], ["C", "2a", 0.4715, 0.6593, 0.1403], ["H", "2a", 0.0001, 0.7974, 0.7003], ["H", "2a", 0.04, 0.9718, -0.0126], ["H", "2a", 0.0994, 0.2537, 0.5913], ["H", "2a", 0.17, 0.0998, 0.5909], ["H", "2a", 0.065, 0.6835, 0.6889], ["H", "2a", 0.1394, 0.9941, 0.6816], ["H", "2a", 0.1297, 0.8168, 0.4034], ["H", "2a", 0.1394, 0.6984, 0.3936], ["H", "2a", 0.1683, 0.6628, 0.9986], ["H", "2a", 0.2672, 0.0241, 0.2389], ["H", "2a", 0.2179, 0.4695, 0.4488], ["H", "2a", 0.3443, 0.0129, 0.555], ["H", "2a", 0.2431, 0.8115, 0.9611], ["H", "2a", 0.3602, 0.8435, 0.6795], ["H", "2a", 0.3715, 0.6228, 0.8854], ["H", "2a", 0.4493, 0.4198, 0.702], ["H", "2a", 0.4431, 0.7088, 0.2368], ["H", "2a", 0.4624, 0.5921, 0.1922], ["O", "2a", 0.0855, 0.2677, 0.9709], ["O", "2a", 0.275, 0.4224, 0.1989], ["O", "2a", 0.3138, 0.1686, 0.8951], ["O", "2a", 0.4178, 0.9537, 0.9503], ["N", "2a", 0.4331, 0.3018, 0.0185], ["S", "2a", 0.3819, 0.4112, 0.0513], ["Br", "2a", 0.4637, 0.2024, 0.3818]], "relaxed_in": "r²SCAN+rVV10", "starting_structure": "a measured one from the Crystallography Open Database"}, "ground_state": {"method": "r²SCAN+rVV10", "program": "our DFT code", "energy_above_hull_meV_per_atom": 213, "magnetic_order": "none"}, "notes_on_the_results": {"notes": ["The basins leave out 3% of the cell, where the density is under 0.001 electrons per bohr³."]}, "run_times": {"this_property": ["Our DFT code, r²SCAN+rVV10 single point with Bader charges (78 atoms, 60 k-points): 71 s on 16 vCPUs (Intel Xeon)."]}}